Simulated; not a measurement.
{"formula": "Sr6Pd3Ag", "space_group": "P2_1/m", "property": "relaxed structure and formation energy", "method": {"name": "r²SCAN", "program": "dft", "known_error": "On alloys and other crystals with few anions or none in our tests, it missed measured formation enthalpies by 0.05 eV per atom and volumes by 1.5% on average. Its competing phases and elements may have used any of our builds. Put on one zero, their energies agreed within 0.13 meV per atom in nine of ten, but about one magnetic run in fifty ended in another state."}, "notes": ["A learned potential took the relaxation's first steps, and DFT finished it. No distortion of lower symmetry was looked for, except any that an order of spins or orbitals brings, so the crystal may be unstable against one.", "The hull is built from a list of measured and predicted phases of these elements, in the same method. Most of those were relaxed by a learned potential and then loosely by DFT, which in a few left the potential's cell as it was.", "In our tests the cohesive energies of 22 transition metals missed by 0.4 eV per atom on average, and a compound carries its elements' errors in proportion.", "The states at the Fermi level are averaged over about 0.1 eV.", "A label such as Sr1 counts that element's sites, in the structure's order.", "The formation energy is relative to fcc Sr (ferromagnetic in r²SCAN, unlike the real metal; the moments lower that metal by about 8 meV per Sr atom), fcc Pd (ferromagnetic in r²SCAN, unlike the real metal; the moments lower that metal by about 10 meV per Pd atom) and fcc Ag.", "Our list of phases has no other structure of this formula, so none was compared."], "values": {"formation_energy_eV_per_atom": -0.41, "energy_above_hull_meV_per_atom": 56, "cohesive_energy_eV_per_atom": 3.0, "band_gap_eV": 0.0, "states_at_fermi_level_per_eV_per_atom": 0.47, "unenhanced_sommerfeld_coefficient_mJ_per_K2_per_mol_of_atoms": 1.1, "density_g_per_cm3": 4.57, "volume_Å3_per_atom": 34.65, "magnetic_order": "none", "dimensions_of_bonding": 3, "is_polar": false, "nearest_neighbours_Å": {"Pd–Pd": 2.83, "Pd–Ag": 2.89, "Sr–Pd": 3.0}, "neighbours": {"Sr1": "3 Pd (1 at 3.02 and 2 at 3.04 Å)", "Sr2": "3 Pd (1 at 3.00 and 2 at 3.21 Å), 2 Ag at 3.22 Å and 2 Sr at 3.84 and 3.91 Å", "Sr3": "5 Pd (2 at 3.12, 2 at 3.20 and 1 at 3.35 Å), 2 Ag at 3.30 Å and 6 Sr at 3.84 to 4.07 Å", "Sr4": "3 Pd (2 at 3.01 and 1 at 3.22 Å) and 1 Ag at 3.33 Å", "Sr5": "2 Pd at 3.04 Å (91° apart) and 2 Ag at 3.44 Å", "Sr6": "4 Pd (2 at 3.19, 1 at 3.46 and 1 at 3.70 Å) and 3 Sr (1 at 3.91 and 2 at 4.00 Å)", "Pd1": "6 Sr (1 at 3.00, 1 at 3.02 and 4 at 3.04 Å) [octahedron, angles 83 to 100°]", "Pd2": "2 Pd at 2.83 Å and 7 Sr at 3.01 to 3.70 Å", "Pd3": "1 Ag at 2.89 Å and 7 Sr at 3.19 to 3.46 Å", "Ag": "1 Pd at 2.89 Å and 7 Sr at 3.22 to 3.44 Å"}, "lowest_mixture_of_other_formulas": [{"formula": "Sr3Pd2", "space_group": "R-3", "share_of_atoms": 0.6, "formation_energy_eV_per_atom": -0.538, "structure_is_by_analogy": true}, {"formula": "SrAg", "space_group": "Pnma", "share_of_atoms": 0.2, "formation_energy_eV_per_atom": -0.29, "structure_is_from": "the Materials Project"}, {"formula": "Sr7Pd3", "space_group": "Pnma", "share_of_atoms": 0.2, "formation_energy_eV_per_atom": -0.425, "structure_is_by_analogy": true}], "energy_above_that_mixture_meV_per_atom": 56}, "structure": {"cell": {"a": 11.168, "b": 4.327, "c": 15.267, "beta": 110.06}, "sites": [["Sr", "2e", 0.016, 0.25, 0.1142], ["Sr", "2e", 0.2438, 0.25, 0.8147], ["Sr", "2e", 0.3339, 0.25, 0.5933], ["Sr", "2e", 0.3493, 0.25, 0.3306], ["Sr", "2e", 0.6361, 0.25, 0.9198], ["Sr", "2e", 0.9382, 0.25, 0.5914], ["Pd", "2e", 0.1718, 0.25, 0.9867], ["Pd", "2e", 0.5869, 0.25, 0.5234], ["Pd", "2e", 0.8387, 0.25, 0.3505], ["Ag", "2e", 0.5737, 0.25, 0.2328]], "relaxed_in": "r²SCAN", "before_relaxation": {"source": "a calculated one from the Alexandria database", "space_group": "P2_1/m", "cell": {"a": 11.298, "b": 4.363, "c": 15.106, "beta": 110.09}, "sites": [["Sr", "2e", 0.013, 0.25, 0.1164], ["Sr", "2e", 0.2436, 0.25, 0.8156], ["Sr", "2e", 0.3339, 0.25, 0.5938], ["Sr", "2e", 0.3487, 0.25, 0.328], ["Sr", "2e", 0.6359, 0.25, 0.9213], ["Sr", "2e", 0.9366, 0.25, 0.5909], ["Pd", "2e", 0.1718, 0.25, 0.9901], ["Pd", "2e", 0.5874, 0.25, 0.5241], ["Pd", "2e", 0.8426, 0.25, 0.3506], ["Ag", "2e", 0.5719, 0.25, 0.2289]]}}, "notes_on_the_results": {"notes": ["No lower state came from starting with parallel spins."]}, "run_times": {"relaxation_and_ground_state": ["The learned potential PET-MAD, first guess at the structure, which DFT may not use (20 atoms): 8 s on 4 vCPUs (AMD EPYC).", "r²SCAN single point (20 atoms, 16 k-points, spin-polarised): 2.5 min on 4 vCPUs (Intel Xeon).", "r²SCAN single point, 4 runs (20 atoms): from 12 s (48 k-points, light settings) to 52 s (48 k-points, spin-polarised, light settings) on 16 vCPUs (Intel Xeon), summing to 2.2 min.", "r²SCAN relaxation (20 atoms, 60 k-points, 5 steps): 33 s on 16 vCPUs (Intel Xeon).", "r²SCAN single point with band energies (20 atoms, 72 k-points, bands at 117 k-points): 59 s on 16 vCPUs (Intel Xeon).", "Together these used 71 vCPU-minutes."]}}